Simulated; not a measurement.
{"formula": "Ag3AuZn", "space_group": "C2/m", "property": "optical response and colour of a metal", "method": {"name": "r²SCAN", "program": "dft", "known_error": "In our tests on 21 metals, its reflectance near 633 nm missed the measured one by 4 percentage points in the median, but by 19 to 28 in copper, TiN and AuAl₂, and in an earlier test by 38 in VN."}, "notes": ["The spectrum is that of independent particles, without local fields or spin–orbit coupling. The free electrons' damping isn't calculated, but taken as 0.1 eV. The transitions between bands are smeared by 0.1 eV, and their lifetimes, which would smooth peaks and dips, are left out.", "A reflectance is a flat surface's at normal incidence, and the colour is that of its mirror reflection in daylight. They and ε are means over polarisations. The film is free-standing and has that mean ε, and the sunlight is AM1.5G. The sphere is far smaller than the wavelength, and a value for a range is a mean over photon energy.", "r²SCAN puts the filled d bands of Ag and Au too high, so any transitions from them begin too low, in a true metal by some tenths of an eV.", "The lowest plasmon is taken as the first energy at which ε₁ rises through zero with an ε₂ under 2, or under 5 if that zero is sharp."], "values": {"unscreened_plasma_energy_of_free_electrons_eV": 7.49, "least_unscreened_plasma_energy_over_polarisations_eV": 7.06, "polarisation_of_plasmon_and_onset": "none, as they are those of the mean ε", "lowest_plasmon_eV": null, "interband_onset_eV": null, "reflectance_percent": {"450 nm": 65, "550 nm": 86, "633 nm": 91, "650 nm": 91}, "permittivity_at_633_nm": {"ε1": -19, "ε2": 4.3}, "interband_ε2": {"0.5 eV": 125, "0.75 eV": 53, "1 eV": 26, "1.25 eV": 13, "1.5 eV": 7.3, "2 eV": 3.4, "3 eV": 4.5, "5 eV": 3.9}, "plasmonic_quality_−ε1/ε2_at_633_nm": 4.4, "colour_CIELAB": {"L*": 94, "a*": -2, "b*": 15, "C*": 15}, "sunlight_absorbed_by_an_opaque_piece_percent": 14, "daylight_through_a_10_nm_film_percent": 48, "width_of_hyperbolic_range_eV": 0.0, "absorption_of_a_small_sphere_in_water_um2_per_um3": {"400 to 700 nm": 30, "700 to 1350 nm": 1.0}, "mean_interband_ε2_from_800_to_2500_nm": 36}, "structure": {"cell": {"a": 14.437, "b": 4.059, "c": 5.747, "beta": 97.84}, "sites": [["Ag", "4i", 0.0007, 0, 0.257], ["Ag", "4i", 0.2042, 0, 0.8436], ["Ag", "4i", 0.4009, 0, 0.9634], ["Au", "4i", 0.3855, 0, 0.4632], ["Zn", "4i", 0.1964, 0, 0.337]], "relaxed_in": "r²SCAN", "starting_structure": "a calculated one from the Alexandria database"}, "ground_state": {"method": "r²SCAN", "program": "dft", "energy_above_hull_meV_per_atom": 22, "magnetic_order": "none"}, "notes_on_the_results": {"notes": ["The free electrons' plasma energy is 7.49 eV (7.8 at 26° from a, 7.6 along b and 7.1 at 33° from c). The mean ε₁ first rises through zero at 6.98 eV, but with an ε₂ of 2.6 that is too damped to count as a plasmon. With such a loss a zero counts only if its width is under a fifth of its energy, and this one's width is more than that energy. The mean ε has no plasmon up to 23 eV.", "Up to 8 eV, the mean ε₂ of the transitions between bands has a local peak of 5.2 at 3.5 eV. It is already over 1 at 0.3 eV, the lowest energy that is looked at, so no onset is given.", "At 633 nm, depending on the polarisation, the reflectance runs from 90 to 92%, a contrast of 3 points by the unrounded values.", "The absorption of a small sphere of it in water has no strong, clear peak between 0.5 and 5 eV, but rises to 101 μm² per μm³ by 5 eV. The sphere's plasmon needs ε₁ near −3.5 and a small ε₂.", "From 6.94 eV to 7.02 eV, ε₁ is negative for one polarisation and positive for another. But to count as hyperbolic it has to be larger in size than ε₂ in both, and no such range is 0.05 eV wide. Within that stretch it comes nearest at 6.99 eV, where ε is −0.03 + 2.5i at 37° from c and 0.03 + 2.6i along b."]}, "run_times": {"this_property": ["r²SCAN single point with independent-particle optics (10 atoms, 360 k-points, 180-point k-mesh for the optics, 140 bands, k·p interpolation between the k-points): 3.0 min on 4 vCPUs (AMD EPYC)."]}}